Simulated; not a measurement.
{"material": "amorphous SiO₂/largely crystalline HfO₂ with an oxide layer of 75% Be and 25% Tb", "family": "dipole layers between amorphous silica and largely crystalline hafnia", "design": {"dopant": "Be", "codopant": "Tb", "share": 25}, "added_cations_1e14_per_cm2": {"Be": 5.44, "Tb": 1.81}, "method": "Learned potentials made this structure. NEP89 quenched the two films, and PET-MAD relaxed them, and then, with every mass set to 25 u, melted the middle of the stack at 5000 K, held it at 3200 K for 4.5 ps, cooled it to 1400 K in 9 ps and then to 100 K, and relaxed it. r²SCAN in our DFT code at 500 eV (PAW, Γ point, dipole correction) then relaxed it for up to 12 steps, towards 0.12 eV/Å. Atoms tagged 0 stayed where the potentials put them, and those tagged 2 moved as one body. The undoped stacks' and crystalline oxides' values were calculated beforehand in our DFT code, with the same PAW files. A threshold shift is the vacuum step of a blank, which is the same stack with a layer of HfO₂, less this stack's. The learned potential is poor for open 4f shells, so it melted Y in place of Tb, and only the DFT relaxation tells the two apart. There Tb is trivalent, with its 4f electrons held in the core, so their levels are left out of the gap.", "check_against_measurements": "This method missed its check: for six elements, differences between mean shifts were 0.32 V off, where 0.25 was allowed and predicting no change gives 0.44. That supports a large change's direction, and not its size. The other quantities are unchecked. No measured shift was compared for Be. No measured shift was compared for Tb.", "limits": "There is no silicon channel, gate metal or fixed charge, and the layer was put at the interface by hand. The potentials have no explicit long-range electrostatics. PET-MAD's energies favour large dipoles more than r²SCAN's do, so it probably exaggerates differences between layers. The slab's free faces can set its gap. The melt's height is fixed by an assumed volume for each oxide, which the added thickness mostly repeats.", "note": "This is one small glass. Its step scatters from glass to glass by 0.6 to 1.2 V, depending on the layer, so only the mean of many is a prediction. A state's shares are as our DFT code divides it among the atoms, and another division would give other shares.", "caution": "Some of these results are doubtful; see the notes after them.", "zero_of_the_shifts": "The blank only adds HfO₂ to HfO₂, which should shift nothing, yet its vacuum step lies 0.26 ± 0.05 V from that of the stack with no layer, for an unknown cause. So the zero of these shifts is unsure by about that much, and those from the blank were mostly more negative than the measured ones. This layer's mean shift is negative from the blank and positive from the stack with no layer, so the calculation doesn't show which way it moves a threshold.", "threshold_shift_of_all_cells_V": {"mean": -0.131, "standard_error": 0.073, "cells": 128, "mean_from_the_stack_with_no_layer": 0.133}, "r2SCAN": {"vacuum_step_hafnia_less_silica_eV": -2.345, "slab_gap_eV": 3.1, "highest_filled_state_shares": {"O": 0.95, "Si": 0.02, "Hf": 0.0, "Tb": 0.01, "Be": 0.02}, "lowest_empty_state_shares": {"O": 0.39, "Si": 0.0, "Hf": 0.61, "Tb": 0.0, "Be": 0.0}, "threshold_shift_V": 0.727, "largest_force_left_eV_per_angstrom": 0.097, "dopants": {"Be": {"effective_coordination_number": 3.16, "oxygen_bond_angstrom": 1.589, "share_of_its_oxygens_on_Si": 0.78, "share_of_its_oxygens_on_Hf": 0.39}, "Tb": {"effective_coordination_number": 4.29, "oxygen_bond_angstrom": 2.238, "share_of_its_oxygens_on_Si": 0.6, "share_of_its_oxygens_on_Hf": 0.4}}, "Si_O_Si_bridges": 38, "oxygens_on_one_Si": 20, "O_O_bonds": 0}, "structure_from_the_learned_potentials": {"cell_angstrom": [10.5, 10.5, 28.0], "elements": "O O O O O O Si Si O Si Si O Si Si O O O Si O O O O O Si O Si O O O O O O Si O O Si Si Si O Si O O O O Si O O O Si O O Si Si Si O Si O O O Si O Si O O O Si O O O Si O O O Hf O Hf O O Hf O O O O O Hf Hf O O O O O O Hf O Hf O O O O Hf O O O O O O Hf Hf Hf Hf O O Hf O O O Hf Hf O O O Hf O O O Hf Hf Hf O Hf O O O Hf Hf O O Hf O O O O O Hf O Tb Be Tb Be O O Be Be O O Be O O Be O O", "tags": "01001011010111000000111110000110010111011001010100001110001000111111111121122112221212221211211211112221111212112222212221212222212112111211211111111111111111111", "positions_angstrom": [[6.141, 8.973, 7.396], [6.996, 6.721, 15.206], [9.391, 1.949, 9.156], [10.166, 5.298, 6.35], [0.373, 7.548, 9.889], [6.963, 2.756, 8.508], [8.31, 3.234, 9.292], [8.849, 0.059, 15.387], [1.742, 6.793, 5.578], [3.936, 8.709, 10.563], [8.683, 5.002, 6.956], [8.832, 0.664, 11.29], [6.452, 5.29, 14.554], [1.63, 8.625, 12.43], [5.403, 3.307, 6.55], [3.148, 7.397, 7.755], [1.824, 9.548, 8.079], [3.17, 6.574, 6.35], [3.683, 3.306, 8.528], [4.172, 9.455, 9.145], [4.743, 9.38, 11.786], [6.767, 2.066, 12.466], [8.765, 6.787, 11.546], [3.561, 3.18, 10.17], [4.443, 7.208, 10.318], [0.199, 6.823, 6.1], [8.494, 9.266, 6.672], [4.538, 7.1, 5.622], [6.724, 8.22, 5.101], [2.065, 2.812, 10.578], [0.509, 7.482, 15.392], [7.877, 6.436, 6.734], [0.592, 8.653, 8.666], [4.003, 4.718, 10.657], [10.077, 9.801, 9.149], [9.023, 0.419, 9.649], [10.396, 6.628, 11.16], [5.808, 8.903, 12.882], [7.638, 0.006, 8.91], [7.275, 6.297, 11.87], [5.224, 9.018, 14.432], [3.407, 5.007, 6.602], [8.854, 4.558, 8.529], [0.246, 5.087, 11.105], [5.357, 8.448, 6.039], [4.858, 5.313, 14.633], [4.016, 9.436, 6.381], [4.164, 2.366, 13.477], [8.147, 7.855, 5.89], [7.968, 3.675, 6.27], [6.979, 1.038, 6.563], [7.304, 10.127, 7.384], [2.804, 1.998, 14.183], [5.03, 5.749, 9.986], [7.041, 9.87, 12.617], [4.506, 4.257, 7.517], [0.11, 7.644, 7.502], [5.345, 5.358, 8.431], [6.353, 7.415, 12.6], [3.329, 9.028, 7.829], [9.567, 7.525, 5.122], [6.842, 2.643, 6.898], [8.279, 3.52, 10.854], [9.018, 3.243, 13.2], [2.385, 8.815, 10.982], [7.774, 0.78, 12.569], [4.666, 2.226, 10.833], [2.822, 8.272, 13.515], [6.547, 5.759, 10.562], [9.097, 3.942, 14.639], [0.694, 7.306, 12.415], [0.808, 9.93, 12.805], [0.024, 3.533, 22.898], [3.476, 9.05, 17.804], [1.563, 8.092, 18.194], [0.022, 10.224, 21.372], [5.272, 9.106, 21.085], [7.081, 5.25, 19.225], [5.305, 6.446, 18.697], [5.272, 6.384, 20.886], [5.273, 3.854, 21.076], [7.02, 3.534, 22.895], [3.58, 2.378, 18.714], [8.772, 9.109, 21.079], [5.353, 1.162, 18.642], [7.022, 4.972, 21.366], [0.025, 6.34, 22.837], [0.02, 1.09, 22.849], [6.885, 2.454, 19.011], [1.771, 9.104, 21.08], [0.091, 5.281, 19.081], [3.589, 5.016, 19.186], [1.771, 7.632, 22.469], [3.567, 10.462, 19.295], [3.763, 3.741, 17.273], [8.773, 3.859, 21.083], [5.243, 10.05, 17.223], [2.734, 8.726, 15.905], [9.044, 3.134, 18.202], [6.239, 8.578, 16.222], [5.28, 1.133, 20.888], [8.772, 6.386, 20.883], [3.519, 8.78, 22.9], [7.024, 10.467, 19.26], [2.488, 5.474, 16.898], [1.128, 3.01, 17.809], [7.13, 3.842, 17.56], [1.772, 2.385, 22.474], [8.625, 6.711, 18.738], [5.272, 7.633, 22.472], [2.683, 0.376, 14.479], [10.479, 10.486, 15.358], [0.024, 4.97, 21.366], [3.523, 6.337, 22.841], [1.777, 6.381, 20.883], [0.02, 8.781, 22.896], [3.522, 10.218, 21.371], [0.712, 9.012, 16.607], [7.022, 6.34, 22.84], [7.023, 8.782, 22.898], [8.773, 1.138, 20.888], [1.81, 1.297, 18.796], [1.774, 3.852, 21.079], [9.558, 8.008, 17.527], [3.524, 3.531, 22.896], [3.523, 4.97, 21.366], [8.771, 7.636, 22.468], [5.274, 2.386, 22.47], [3.525, 1.089, 22.841], [8.59, 1.184, 18.751], [1.768, 1.132, 20.891], [8.613, 5.582, 17.127], [1.988, 0.054, 17.328], [7.022, 10.224, 21.373], [9.092, 6.96, 15.647], [8.351, 0.7, 16.787], [5.414, 4.985, 17.323], [8.773, 2.386, 22.475], [5.445, 2.539, 17.016], [10.455, 0.381, 19.158], [7.027, 1.091, 22.848], [10.152, 3.282, 15.639], [2.56, 2.865, 15.646], [1.987, 6.248, 18.74], [3.706, 7.573, 19.164], [3.152, 6.671, 15.13], [1.077, 0.467, 13.862], [0.243, 3.045, 11.539], [7.716, 3.415, 12.292], [9.435, 5.498, 14.419], [8.453, 0.839, 14.048], [1.03, 3.013, 16.193], [5.1, 2.185, 12.258], [7.057, 5.03, 12.979], [7.431, 4.053, 15.302], [10.366, 3.874, 18.274], [1.315, 2.066, 13.468], [6.907, 7.669, 18.145], [3.234, 9.429, 14.539], [4.682, 7.459, 16.815], [8.195, 9.006, 15.411]]}, "structure_after_r2SCAN": {"cell_angstrom": [10.5, 10.5, 28.0], "elements": "O O O O O O Si Si O Si Si O Si Si O O O Si O O O O O Si O Si O O O O O O Si O O Si Si Si O Si O O O O Si O O O Si O O Si Si Si O Si O O O Si O Si O O O Si O O O Si O O O Hf O Hf O O Hf O O O O O Hf Hf O O O O O O Hf O Hf O O O O Hf O O O O O O Hf Hf Hf Hf O O Hf O O O Hf Hf O O O Hf O O O Hf Hf Hf O Hf O O O Hf Hf O O Hf O O O O O Hf O Tb Be Tb Be O O Be Be O O Be O O Be O O", "tags": "01001011010111000000111110000110010111011001010100001110001000111111111121122112221212221211211211112221111212112222212221212222212112111211211111111111111111111", "positions_angstrom": [[6.141, 8.973, 7.396], [7.515, 6.682, 15.096], [9.391, 1.949, 9.156], [10.166, 5.298, 6.35], [0.529, 7.564, 9.89], [6.963, 2.756, 8.508], [8.317, 3.236, 9.289], [9.365, 0.048, 15.319], [1.742, 6.793, 5.578], [4.09, 8.687, 10.551], [8.683, 5.002, 6.956], [9.011, 0.618, 11.262], [6.955, 5.222, 14.556], [1.859, 8.52, 12.456], [5.403, 3.307, 6.55], [3.148, 7.397, 7.755], [1.824, 9.548, 8.079], [3.17, 6.574, 6.35], [3.683, 3.306, 8.528], [4.172, 9.455, 9.145], [5.032, 9.352, 11.693], [7.082, 2.04, 12.523], [8.994, 6.69, 11.459], [3.804, 3.109, 10.166], [4.574, 7.176, 10.329], [0.199, 6.823, 6.1], [8.494, 9.266, 6.672], [4.538, 7.1, 5.622], [6.724, 8.22, 5.101], [2.373, 2.637, 10.672], [1.111, 7.442, 15.321], [7.877, 6.436, 6.734], [0.592, 8.653, 8.666], [4.176, 4.654, 10.706], [10.077, 9.801, 9.149], [9.039, 0.417, 9.62], [10.626, 6.559, 11.111], [6.081, 8.846, 12.791], [7.638, 0.006, 8.91], [7.51, 6.21, 11.788], [5.499, 8.884, 14.346], [3.407, 5.007, 6.602], [8.854, 4.558, 8.529], [0.502, 5.024, 10.977], [5.357, 8.448, 6.039], [5.37, 5.101, 14.774], [4.016, 9.436, 6.381], [4.531, 2.338, 13.315], [8.147, 7.855, 5.89], [7.968, 3.675, 6.27], [6.979, 1.038, 6.563], [7.304, 10.127, 7.384], [3.202, 1.915, 14.04], [5.148, 5.716, 10.0], [7.3, 9.856, 12.713], [4.506, 4.257, 7.517], [0.11, 7.644, 7.502], [5.345, 5.358, 8.431], [6.633, 7.363, 12.523], [3.329, 9.028, 7.829], [9.567, 7.525, 5.122], [6.842, 2.643, 6.898], [8.386, 3.542, 10.842], [9.406, 3.225, 13.126], [2.565, 8.796, 11.015], [8.068, 0.744, 12.601], [5.034, 2.218, 10.694], [3.14, 8.18, 13.439], [6.684, 5.702, 10.528], [9.643, 3.957, 14.53], [0.916, 7.206, 12.389], [1.029, 9.797, 12.894], [0.748, 3.576, 22.766], [4.106, 9.044, 17.71], [2.202, 8.062, 18.101], [0.746, 10.266, 21.24], [5.996, 9.148, 20.953], [7.789, 5.293, 19.111], [5.965, 6.442, 18.589], [5.996, 6.426, 20.754], [5.997, 3.896, 20.944], [7.744, 3.577, 22.763], [4.267, 2.402, 18.432], [9.496, 9.151, 20.948], [6.043, 1.165, 18.458], [7.746, 5.015, 21.234], [0.748, 6.382, 22.706], [0.744, 1.133, 22.717], [7.552, 2.455, 18.902], [2.495, 9.146, 20.949], [0.785, 5.285, 18.958], [4.302, 5.048, 19.07], [2.495, 7.674, 22.337], [4.272, 10.506, 19.16], [4.498, 3.736, 16.968], [9.497, 3.901, 20.951], [5.874, 10.024, 17.08], [3.32, 8.688, 15.831], [9.713, 3.159, 18.121], [6.782, 8.512, 16.08], [6.004, 1.175, 20.756], [9.496, 6.429, 20.751], [4.243, 8.822, 22.768], [7.724, 10.478, 19.136], [3.113, 5.414, 16.785], [1.726, 2.988, 17.683], [7.829, 3.836, 17.466], [2.496, 2.427, 22.342], [9.283, 6.754, 18.594], [5.995, 7.675, 22.34], [3.129, 0.288, 14.329], [10.994, 10.487, 15.34], [0.748, 5.013, 21.234], [4.247, 6.38, 22.709], [2.5, 6.424, 20.751], [0.744, 8.824, 22.764], [4.246, 10.26, 21.239], [1.337, 9.009, 16.527], [7.745, 6.383, 22.708], [7.746, 8.824, 22.766], [9.497, 1.181, 20.756], [2.503, 1.332, 18.652], [2.498, 3.894, 20.947], [10.167, 8.078, 17.398], [4.247, 3.574, 22.764], [4.247, 5.012, 21.234], [9.495, 7.679, 22.336], [5.998, 2.429, 22.338], [4.249, 1.132, 22.709], [9.282, 1.2, 18.636], [2.492, 1.174, 20.759], [9.294, 5.62, 16.987], [2.634, 0.042, 17.227], [7.746, 10.267, 21.241], [9.688, 6.978, 15.487], [8.896, 0.742, 16.696], [6.126, 4.962, 17.251], [9.496, 2.428, 22.343], [6.186, 2.514, 16.827], [11.151, 0.39, 19.037], [7.75, 1.134, 22.716], [10.733, 3.338, 15.515], [3.096, 2.81, 15.496], [2.678, 6.227, 18.618], [4.376, 7.599, 19.081], [3.665, 6.636, 15.015], [1.469, 0.394, 13.831], [0.454, 2.957, 11.386], [8.021, 3.392, 12.317], [9.95, 5.509, 14.25], [8.916, 0.804, 13.982], [1.608, 3.014, 16.079], [5.465, 2.16, 12.125], [7.388, 4.972, 12.941], [8.019, 4.053, 15.242], [11.03, 3.9, 18.156], [1.679, 1.971, 13.415], [7.544, 7.664, 17.955], [3.732, 9.347, 14.415], [5.256, 7.407, 16.733], [8.718, 8.995, 15.309]]}, "notes_on_the_results": {"known_limit": "Where our DFT code holds a lanthanide's 4f shell in the core, it uses pslibrary's PAW files with an added f projector. That projector was set by agreement with VASP, so a repeat in VASP isn't wholly independent. "}, "run_times": ["melt and quench of 2 cells with the learned potential PET-MAD, 64 runs (161 atoms): 2,638 to 6,477 s each on 4 vCPUs (AMD EPYC, Intel Xeon).", "r²SCAN relaxation in our DFT code, 128 runs (161 atoms): 132 to 972 s each on 16 vCPUs (AMD EPYC, Intel Xeon).", "HSE06 single point in our DFT code, 4 runs (161 atoms): 801 to 875 s each on 16 vCPUs (AMD EPYC, Intel Xeon)."]}